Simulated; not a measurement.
{"formula": "Al", "space_group": "Fm-3m", "property": "relaxed structure and ground state", "method": {"name": "BLYP", "program": "dft", "in_general": "The crystal is relaxed with density functional theory in a plane-wave PAW code, using BLYP, a GGA functional, with spin. DFT starts from a learned potential's guess (PET-MAD or PET-OMat) where that lies near the starting structure, and from the starting structure too where the guess goes far. A few collinear magnetic orders are tried wherever a moment survives, and the relaxation keeps the starting symmetry unless such an order lowers it. All this is at 0 K, for perfectly ordered crystals, without zero-point energy, spin–orbit coupling, a Hubbard U or long-range dispersion forces."}, "values": {"volume_Å3_per_atom": 17.4, "density_g_per_cm3": 2.57, "formation_energy_eV_per_atom": 0.0, "band_gap_eV": 0.0, "magnetic_order": "none"}, "structure": {"cell": {"a": 4.113}, "sites": [["Al", "4a", 0, 0, 0]], "relaxed_in": "BLYP", "starting_structure": "a measured one from the Crystallography Open Database", "before_relaxation": {"space_group": "Fm-3m", "cell": {"a": 4.05}, "sites": [["Al", "4a", 0, 0, 0]]}}, "measured": ["Measured at 298 K: a = 4.050 Å (Straumanis, Journal of Applied Physics, 1949; COD 9012002). The relaxed volume is 4.7% larger."], "notes_on_the_results": {"notes": ["Relaxed Al: space group Fm-3m, 1 atom in the primitive cell, 17.40 Å³ per atom, 2.57 g/cm³", "Neighbours: Al has 12 Al at 2.91 Å [cuboctahedron].", "Formation energy: 0.000 eV per atom, from fcc Al (space group Fm-3m).", "Magnetism: no moments survive from a start with parallel spins.", "Band gap (BLYP): none, so it is a metal. The density of states at the Fermi level, averaged over about 0.1 eV, is 0.42 per eV per atom."]}, "run_times": {"this_calculation": ["BLYP single point (1 atom, 8×8×8 k-mesh, spin-polarised): 1 s on 4 vCPUs (AMD EPYC).", "BLYP relaxation, 3 runs (1 atom): from 1 s (17×17×17 k-mesh, 3 steps) to 2 s (23×23×23 k-mesh, 3 steps) on 4 vCPUs (AMD EPYC), summing to 5 s.", "BLYP single point with band energies (1 atom, 14×14×14 k-mesh, bands at 345 k-points): 1 s on 4 vCPUs (AMD EPYC).", "Together these used 28 vCPU-seconds."]}}